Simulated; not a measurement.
{"formula": "C6H11NO3", "space_group": "P2_1", "property": "refractive index and optical absorption", "method": {"name": "r²SCAN+rVV10 by independent particles, moved to HSE06's gap, without excitons, local fields, phonons or spin–orbit coupling", "program": "dft", "known_error": "In our tests on three crystals of molecules or rare-gas atoms the refractive index was 6 to 9% too high, partly because their relaxed cells are denser than the measured ones."}, "notes": ["The onsets rest on HSE06's gap, which is too narrow in such crystals, and leave out excitons, which lower a real edge and so take back much of that error, or reverse it. In our two tests, that gap lay 0.3 and 0.4 eV above the measured edge of absorption.", "The remaining notes are on the crystal's structure and ground state.", "In a crystal of molecules, the gap in r²SCAN+rVV10 was typically 35 to 45% narrower than by G₀W₀ in our tests."], "caution": "The crystal's structure or ground state is in some doubt; see the notes after the results.", "values": {"refractive_index_at_long_wavelengths": 1.6, "electronic_permittivity": 2.57, "refractive_index_at_589_nm": 1.62, "refractive_index_at_589_nm_by_polarisation": {"perpendicular to the bc plane": 1.59, "along b": 1.61, "along c": 1.65}, "birefringence_at_long_wavelengths": 0.06, "birefringence_at_589_nm": 0.063, "abbe_number": 68, "onset_of_direct_absorption_at_1_per_μm_eV": 7.03, "onset_above_band_gap_eV": 0.09, "onset_of_direct_absorption_at_10_per_μm_eV": 7.52, "direct_absorption_at_589_nm_per_μm": 0, "efficiency_of_an_ideal_solar_cell_0.5_μm_thick_by_direct_absorption_percent": 0.0}, "structure": {"cell": {"a": 6.528, "b": 5.703, "c": 8.787, "beta": 100.2}, "sites": [["C", "2a", 0.0588, 0, 0.3383], ["C", "2a", 0.0632, 0.8279, 0.8565], ["C", "2a", 0.1234, 0.6209, 0.7641], ["C", "2a", 0.2738, 0.9463, 0.9138], ["C", "2a", 0.3878, 0.5712, 0.5937], ["C", "2a", 0.4005, 0.8982, 0.7859], ["H", "2a", -0.0107, 0.7746, 0.953], ["H", "2a", 0.0403, 0.447, 0.2191], ["H", "2a", 0.1829, 0.8472, 0.5883], ["H", "2a", 0.2152, 0.4938, 0.8409], ["H", "2a", 0.2571, 0.1352, 0.9296], ["H", "2a", 0.2771, 0.4674, 0.514], ["H", "2a", 0.2854, 0.8464, 0.1277], ["H", "2a", 0.4336, 0.054, 0.723], ["H", "2a", 0.4873, 0.6708, 0.5303], ["H", "2a", 0.4836, 0.4616, 0.6793], ["H", "2a", 0.455, 0.3089, 0.1658], ["O", "2a", 0.1027, 0.0679, 0.4765], ["O", "2a", 0.1515, 0.8461, 0.2748], ["O", "2a", 0.3792, 0.841, 0.0514], ["N", "2a", 0.2689, 0.7363, 0.6738]], "relaxed_in": "r²SCAN+rVV10", "starting_structure": "a measured one from the Crystallography Open Database"}, "ground_state": {"method": "r²SCAN+rVV10", "program": "dft", "energy_above_hull_meV_per_atom": 147, "magnetic_order": "none"}, "notes_on_the_results": {"notes": ["Every transition is moved up by 1.31 eV, which makes the least direct gap 7.02 eV, as in HSE06. The band gap in HSE06 is 6.95 eV, and without phonons nothing is absorbed between the two.", "The transition across r²SCAN+rVV10's least direct gap, at Γ, is forbidden or nearly so: its Kane energy 2|p|²/m is under 0.01 eV. The first transition at that point whose mean Kane energy is 1 eV or more lies 0.63 eV higher.", "Some polarisation reaches 1 per μm at 7.02 eV, and at 7.17 eV all of them do, a spread of 0.16 eV. The first polarisation lies at 27° from c and the last at 5° from a, 78° apart.", "Up to 14 eV, the mean ε₂, smoothed by 0.1 eV, has peaks of 2.6 at 7.9 eV, 0.96 at 9.1 eV and 2.2 at 10.0 eV.", "The remaining notes are on the crystal's structure and ground state.", "Learned potentials relaxed some other structures of this formula and put them higher, and DFT didn't calculate them, so one may still be lower."]}, "run_times": {"this_property": ["HSE06 single point with band energies (42 atoms, 18 k-points, bands at 9 k-points): 32 s on 16 vCPUs (Intel Xeon 6975P-C).", "r²SCAN+rVV10 single point with independent-particle optics (42 atoms, 60 k-points, 30-point k-mesh for the optics, 151 bands, k·p interpolation between the k-points): 25 s on 16 vCPUs (AMD EPYC).", "r²SCAN+rVV10 single point with independent-particle optics (42 atoms, 60 k-points, 1 k-point for the optics, 67 empty bands): 20 s on 16 vCPUs (AMD EPYC).", "Together these used 21 vCPU-minutes."]}}